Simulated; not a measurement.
{"material": "amorphous SiO₂/largely crystalline HfO₂ with an oxide layer of 75% Pb and 25% Ta", "family": "dipole layers between amorphous silica and largely crystalline hafnia", "design": {"dopant": "Pb", "codopant": "Ta", "share": 25}, "added_cations_1e14_per_cm2": {"Pb": 5.44, "Ta": 1.81}, "method": "Learned potentials made this structure. NEP89 quenched the two films, and PET-MAD relaxed them, and then, with every mass set to 25 u, melted the middle of the stack at 5000 K, held it at 3200 K for 4.5 ps, cooled it to 1400 K in 9 ps and then to 100 K, and relaxed it. r²SCAN at 500 eV (PAW, Γ point, dipole correction) then relaxed it for up to 12 steps, towards 0.12 eV/Å. Atoms tagged 0 stayed where the potentials put them, and those tagged 2 moved as one body. The undoped stacks' and crystalline oxides' values were calculated beforehand in the DFT code, with the same PAW files. A threshold shift is the vacuum step of a blank, which is the same stack with a layer of HfO₂, less this stack's.", "check_against_measurements": "This method missed its check: for six elements, differences between mean shifts were 0.32 V off, where 0.25 was allowed and predicting no change gives 0.44. That supports a large change's direction, and not its size. The other quantities are unchecked. No measured shift was compared for Pb.", "limits": "There is no silicon channel, gate metal or fixed charge, and the layer was put at the interface by hand. The potentials have no explicit long-range electrostatics. PET-MAD's energies favour large dipoles more than r²SCAN's do, so it probably exaggerates differences between layers. The slab's free faces can set its gap. The melt's height is fixed by an assumed volume for each oxide, which the added thickness mostly repeats.", "note": "This is one small glass. Its step scatters from glass to glass by 0.6 to 1.2 V, depending on the layer, so only the mean of many is a prediction. A state's shares are as the DFT code divides it among the atoms, and another division would give other shares.", "zero_of_the_shifts": "The blank only adds HfO₂ to HfO₂, which should shift nothing, yet its vacuum step lies 0.26 ± 0.05 V from that of the stack with no layer, for an unknown cause. So the zero of these shifts is unsure by about that much, and those from the blank were mostly more negative than the measured ones.", "threshold_shift_of_all_cells_V": {"mean": -0.718, "standard_error": 0.073, "cells": 128, "mean_from_the_stack_with_no_layer": -0.453}, "r2SCAN": {"vacuum_step_hafnia_less_silica_eV": -1.372, "slab_gap_eV": 3.798, "highest_filled_state_shares": {"O": 0.77, "Si": 0.02, "Hf": 0.02, "Pb": 0.19, "Ta": 0.0}, "lowest_empty_state_shares": {"O": 0.41, "Si": 0.01, "Hf": 0.09, "Pb": 0.44, "Ta": 0.05}, "threshold_shift_V": 0.033, "largest_force_left_eV_per_angstrom": 0.103, "dopants": {"Pb": {"effective_coordination_number": 3.18, "oxygen_bond_angstrom": 2.33, "share_of_its_oxygens_on_Si": 0.41, "share_of_its_oxygens_on_Hf": 0.59}, "Ta": {"effective_coordination_number": 5.08, "oxygen_bond_angstrom": 1.947, "share_of_its_oxygens_on_Si": 0.45, "share_of_its_oxygens_on_Hf": 0.36}}, "Si_O_Si_bridges": 40, "oxygens_on_one_Si": 16, "O_O_bonds": 0}, "structure_from_the_learned_potentials": {"cell_angstrom": [10.5, 10.5, 30.0], "elements": "O Si O O O O Si O O O Si O O O Si O O Si O Si O Si O O O Si O Si Si O Si Si O O O O Si O O O O O Si O O O O O Si Si Si Si O O O O O O O O Si O O Si Si Si O O Si O Si O Hf O O O Hf Hf Hf O O O Hf Hf O O O Hf Hf O O Hf O O O O Hf O O Hf Hf Hf O O O O O O Hf O Hf O O O O O Hf O Hf Hf O Hf O Hf O O O O O O Hf O Hf O O O O O Hf Hf O O O O O O O O O Pb Pb O Pb Ta Ta O O O Pb Pb O O Pb", "tags": "1010111101100101101110101000101111011100001000010010101001000001011011002222222111221221121211111221122211222111212121212121212122112212121112111111111111111111111", "positions_angstrom": [[3.367, 3.0, 12.813], [9.276, 6.598, 8.921], [1.301, 10.114, 10.188], [2.996, 5.014, 5.204], [7.606, 2.048, 11.316], [7.698, 8.398, 11.759], [0.1, 5.982, 15.747], [9.153, 0.233, 10.089], [1.563, 6.036, 6.935], [8.8, 6.282, 10.442], [0.045, 0.378, 10.89], [9.256, 2.443, 7.488], [2.486, 1.594, 8.928], [5.286, 7.658, 10.924], [8.118, 1.306, 7.377], [6.435, 10.213, 10.583], [6.656, 0.829, 15.923], [5.619, 5.34, 8.475], [3.41, 0.734, 11.379], [2.754, 0.305, 9.95], [2.092, 0.847, 13.725], [3.418, 9.474, 7.458], [1.713, 2.125, 20.712], [8.483, 7.932, 8.402], [2.07, 10.306, 16.23], [4.455, 5.193, 5.906], [5.246, 6.572, 5.544], [1.819, 4.564, 6.271], [1.516, 10.152, 14.708], [4.248, 5.209, 7.564], [7.689, 0.876, 17.175], [1.352, 3.257, 10.208], [7.712, 0.208, 13.498], [9.789, 7.407, 15.729], [0.328, 7.123, 8.867], [6.829, 5.969, 12.185], [6.155, 8.935, 11.509], [0.586, 1.969, 10.907], [0.644, 3.569, 8.775], [4.739, 2.2, 7.621], [10.146, 8.079, 6.493], [4.772, 8.794, 6.882], [8.203, 6.842, 11.848], [6.522, 4.073, 7.956], [7.016, 1.912, 6.343], [3.622, 9.763, 9.06], [6.17, 6.789, 8.002], [4.017, 5.452, 12.048], [5.922, 2.996, 6.865], [5.887, 7.631, 6.629], [7.623, 0.826, 10.29], [8.675, 8.676, 6.977], [2.014, 8.692, 14.143], [8.685, 10.321, 7.026], [1.374, 4.386, 11.541], [0.257, 4.085, 6.168], [2.465, 3.141, 6.792], [9.353, 7.121, 12.957], [2.119, 8.528, 7.311], [7.323, 1.287, 8.792], [10.026, 3.853, 7.621], [3.101, 0.407, 6.725], [5.366, 3.873, 5.605], [5.397, 6.094, 11.368], [0.922, 7.451, 7.374], [3.412, 1.349, 12.922], [3.03, 3.507, 10.214], [9.201, 5.213, 8.022], [3.039, 4.15, 11.72], [5.497, 5.196, 10.043], [3.167, 1.871, 7.473], [7.318, 8.254, 6.139], [9.712, 2.45, 23.267], [8.357, 9.454, 24.727], [3.106, 5.95, 24.737], [8.357, 5.95, 24.728], [9.725, 5.949, 23.26], [7.056, 4.198, 24.366], [9.725, 9.451, 23.258], [9.556, 6.01, 21.057], [10.376, 10.136, 14.852], [9.604, 9.464, 21.119], [1.81, 7.7, 24.367], [7.062, 7.701, 24.358], [9.175, 4.396, 18.696], [8.298, 0.714, 22.777], [5.907, 2.452, 24.795], [10.498, 0.794, 20.639], [8.335, 7.805, 20.616], [3.049, 4.192, 22.786], [8.482, 2.312, 17.011], [1.802, 0.702, 24.374], [6.88, 9.11, 20.559], [4.634, 5.957, 16.834], [7.501, 6.1, 17.035], [4.348, 0.704, 19.106], [0.123, 6.084, 19.104], [0.655, 2.45, 24.796], [5.578, 4.198, 22.982], [5.494, 2.506, 19.278], [2.862, 3.974, 20.606], [4.473, 5.95, 23.264], [0.329, 4.198, 22.984], [5.917, 5.955, 24.787], [1.637, 10.025, 20.24], [4.445, 7.765, 19.106], [3.061, 7.702, 22.783], [5.576, 0.704, 22.982], [4.46, 2.452, 23.273], [6.805, 3.11, 20.528], [3.136, 0.7, 20.708], [3.818, 5.839, 21.058], [5.918, 9.449, 24.788], [3.886, 3.689, 18.92], [5.588, 7.702, 22.97], [10.334, 1.05, 18.728], [7.055, 0.703, 24.366], [6.805, 3.888, 15.241], [4.472, 9.452, 23.266], [8.198, 8.083, 16.777], [3.098, 2.453, 24.755], [3.137, 7.665, 20.641], [8.299, 4.191, 22.778], [8.361, 4.224, 20.6], [0.665, 5.954, 24.791], [4.233, 9.428, 21.097], [3.106, 9.453, 24.738], [4.303, 2.445, 21.13], [0.329, 0.705, 22.983], [3.048, 0.714, 22.788], [5.885, 6.327, 18.341], [1.223, 4.509, 19.678], [1.804, 4.197, 24.373], [8.349, 2.452, 24.746], [1.213, 5.881, 14.6], [0.339, 7.701, 22.974], [9.203, 7.625, 18.756], [8.312, 7.702, 22.773], [5.593, 9.536, 19.236], [9.051, 9.241, 13.673], [1.499, 7.341, 19.71], [0.665, 9.448, 24.79], [7.106, 6.072, 20.044], [6.496, 8.264, 17.905], [4.816, 9.201, 15.652], [4.738, 1.027, 13.792], [5.489, 9.172, 12.93], [9.527, 4.71, 15.771], [7.476, 8.708, 14.993], [3.108, 7.893, 16.16], [0.429, 3.029, 17.835], [0.777, 5.906, 17.228], [4.574, 3.928, 16.132], [7.888, 4.186, 16.67], [5.912, 10.143, 14.561], [6.746, 0.86, 18.524], [10.242, 10.174, 12.295], [6.299, 3.946, 17.925], [1.275, 7.027, 12.722], [0.582, 9.594, 17.852], [9.548, 2.558, 21.129], [8.616, 10.043, 17.203], [8.378, 2.302, 13.285]]}, "structure_after_r2SCAN": {"cell_angstrom": [10.5, 10.5, 30.0], "elements": "O Si O O O O Si O O O Si O O O Si O O Si O Si O Si O O O Si O Si Si O Si Si O O O O Si O O O O O Si O O O O O Si Si Si Si O O O O O O O O Si O O Si Si Si O O Si O Si O Hf O O O Hf Hf Hf O O O Hf Hf O O O Hf Hf O O Hf O O O O Hf O O Hf Hf Hf O O O O O O Hf O Hf O O O O O Hf O Hf Hf O Hf O Hf O O O O O O Hf O Hf O O O O O Hf Hf O O O O O O O O O Pb Pb O Pb Ta Ta O O O Pb Pb O O Pb", "tags": "1010111101100101101110101000101111011100001000010010101001000001011011002222222111221221121211111221122211222111212121212121212122112212121112111111111111111111111", "positions_angstrom": [[3.388, 3.091, 12.74], [9.276, 6.598, 8.921], [1.26, 10.138, 10.128], [2.996, 5.014, 5.204], [7.424, 2.19, 11.285], [7.675, 8.438, 11.724], [-0.013, 6.292, 15.638], [9.096, 0.356, 10.234], [1.563, 6.036, 6.935], [8.787, 6.301, 10.44], [0.051, 0.392, 10.924], [9.256, 2.443, 7.488], [2.486, 1.594, 8.928], [5.28, 7.706, 10.874], [8.118, 1.306, 7.377], [6.381, 10.281, 10.601], [6.647, 1.077, 15.711], [5.619, 5.34, 8.475], [3.372, 0.758, 11.345], [2.728, 0.306, 9.925], [2.059, 1.017, 13.656], [3.418, 9.474, 7.458], [1.602, 2.45, 20.627], [8.483, 7.932, 8.402], [2.001, 10.582, 16.174], [4.455, 5.193, 5.906], [5.246, 6.572, 5.544], [1.819, 4.564, 6.271], [1.44, 10.374, 14.661], [4.248, 5.209, 7.564], [7.584, 1.169, 17.034], [1.336, 3.286, 10.218], [7.705, 0.232, 13.347], [9.7, 7.744, 15.57], [0.328, 7.123, 8.867], [6.805, 6.027, 12.182], [6.134, 8.976, 11.494], [0.609, 1.984, 10.939], [0.644, 3.569, 8.775], [4.739, 2.2, 7.621], [10.146, 8.079, 6.493], [4.772, 8.794, 6.882], [8.187, 6.891, 11.836], [6.522, 4.073, 7.956], [7.016, 1.912, 6.343], [3.622, 9.763, 9.06], [6.17, 6.789, 8.002], [3.983, 5.543, 12.0], [5.922, 2.996, 6.865], [5.887, 7.631, 6.629], [7.549, 0.916, 10.328], [8.675, 8.676, 6.977], [1.909, 8.884, 14.15], [8.685, 10.321, 7.026], [1.355, 4.449, 11.513], [0.257, 4.085, 6.168], [2.465, 3.141, 6.792], [9.338, 7.171, 12.939], [2.119, 8.528, 7.311], [7.323, 1.287, 8.792], [10.026, 3.853, 7.621], [3.101, 0.407, 6.725], [5.366, 3.873, 5.605], [5.388, 6.153, 11.343], [0.922, 7.451, 7.374], [3.396, 1.446, 12.847], [3.007, 3.567, 10.168], [9.201, 5.213, 8.022], [3.019, 4.235, 11.661], [5.509, 5.219, 10.045], [3.167, 1.871, 7.473], [7.318, 8.254, 6.139], [9.587, 2.774, 23.172], [8.232, 9.778, 24.632], [2.982, 6.274, 24.642], [8.232, 6.274, 24.633], [9.6, 6.273, 23.165], [6.931, 4.522, 24.271], [9.6, 9.775, 23.163], [9.45, 6.326, 20.964], [10.302, 10.412, 14.799], [9.485, 9.782, 21.022], [1.685, 8.024, 24.272], [6.937, 8.025, 24.263], [9.07, 4.695, 18.608], [8.174, 1.038, 22.682], [5.782, 2.776, 24.7], [10.384, 1.125, 20.543], [8.216, 8.14, 20.536], [2.924, 4.516, 22.691], [8.354, 2.619, 16.905], [1.677, 1.026, 24.279], [6.769, 9.45, 20.453], [4.545, 6.28, 16.738], [7.406, 6.395, 17.011], [4.223, 1.02, 19.008], [0.02, 6.4, 19.043], [0.53, 2.774, 24.701], [5.453, 4.522, 22.887], [5.38, 2.821, 19.176], [2.754, 4.292, 20.51], [4.348, 6.274, 23.169], [0.204, 4.522, 22.889], [5.792, 6.279, 24.692], [1.52, 10.348, 20.137], [4.333, 8.076, 19.006], [2.936, 8.026, 22.687], [5.452, 1.028, 22.887], [4.336, 2.776, 23.178], [6.699, 3.41, 20.422], [3.019, 1.014, 20.612], [3.707, 6.162, 20.964], [5.793, 9.773, 24.693], [3.779, 4.025, 18.823], [5.463, 8.026, 22.875], [10.21, 1.402, 18.646], [6.93, 1.027, 24.27], [6.652, 4.223, 15.19], [4.347, 9.776, 23.171], [8.128, 8.347, 16.778], [2.973, 2.777, 24.66], [3.033, 7.985, 20.548], [8.174, 4.515, 22.683], [8.251, 4.527, 20.506], [0.54, 6.278, 24.696], [4.124, 9.751, 20.998], [2.981, 9.777, 24.643], [4.192, 2.765, 21.026], [0.204, 1.029, 22.888], [2.923, 1.038, 22.692], [5.768, 6.626, 18.279], [1.122, 4.808, 19.559], [1.679, 4.521, 24.278], [8.224, 2.776, 24.651], [1.154, 6.13, 14.557], [0.214, 8.025, 22.878], [9.114, 7.936, 18.683], [8.187, 8.026, 22.678], [5.48, 9.852, 19.127], [9.058, 9.302, 13.688], [1.405, 7.657, 19.607], [0.54, 9.772, 24.694], [6.985, 6.402, 19.974], [6.406, 8.56, 17.842], [4.74, 9.423, 15.651], [4.744, 1.109, 13.663], [5.444, 9.172, 12.917], [9.394, 5.041, 15.661], [7.383, 8.877, 14.98], [3.006, 8.133, 16.179], [0.361, 3.367, 17.739], [0.606, 6.242, 17.146], [4.443, 4.236, 16.08], [7.78, 4.492, 16.582], [5.879, 10.228, 14.491], [6.595, 1.176, 18.351], [10.334, 10.031, 12.265], [6.174, 4.26, 17.844], [1.267, 7.249, 12.658], [0.481, 9.941, 17.762], [9.434, 2.886, 21.038], [8.507, 10.335, 17.134], [8.051, 2.424, 13.307]]}, "run_times": ["melt and quench of 2 cells with the learned potential PET-MAD, 64 runs (163 atoms): 2,686 to 6,185 s each on 4 vCPUs (AMD EPYC).", "r²SCAN relaxation, 128 runs (163 atoms): 104 to 767 s each on 16 vCPUs (AMD EPYC, Intel Xeon).", "HSE06 single point, 4 runs (163 atoms): 394 to 766 s each on 16 vCPUs (AMD EPYC, Intel Xeon)."]}